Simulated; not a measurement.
{"formula": "Mg6NiCrO8", "space_group": "P4/mmm", "property": "Bader charges", "method": {"name": "r²SCAN+U (U = 2.4 eV on Ni and 1 eV on Cr), with Bader's analysis of the density", "program": "our DFT code", "known_error": "In our tests on over 100 crystals, our DFT code's and VASP's mean charges of an element differed by 0.01 e in the median, and by about 0.3 e at most, in perchlorates, where our DFT code's match a calculation with all the electrons."}, "notes": ["Sites are numbered by element in the order of the structure's list, and are given only where an element's atoms differ by 0.05 e or more.", "A Bader charge is not an oxidation state: in a salt it's usually smaller, and in an alloy it also counts how the atoms share the space.", "Our own script averages the atoms' charges, and gives any maximum of the density on a bond between two like atoms of a non-metal or metalloid to those atoms.", "The remaining notes are on the crystal's structure and ground state.", "In our tests on oxides, the gap in r²SCAN with a U missed measured ones by 0.5 eV on average, and was about as often too wide as too narrow.", "r²SCAN+U can choose the wrong magnetic order, or give one to a crystal that really has none."], "caution": "The crystal's structure or ground state is in some doubt; see the notes after the results.", "structure": {"cell": {"a": 4.179, "c": 8.654}, "sites": [["Mg", "1a", 0, 0, 0], ["Mg", "1b", 0, 0, 0.5], ["Mg", "4i", 0, 0.5, 0.2429], ["Ni", "1c", 0.5, 0.5, 0], ["Cr", "1d", 0.5, 0.5, 0.5], ["O", "2e", 0, 0.5, 0.5], ["O", "2f", 0, 0.5, 0], ["O", "2g", 0, 0, 0.2507], ["O", "2h", 0.5, 0.5, 0.2396]], "relaxed_in": "r²SCAN+U (U = 2.4 eV on Ni and 1 eV on Cr)", "starting_structure": "a calculated one from the Alexandria database"}, "values": {"mean_charges_e": {"Mg": 1.75, "Ni": 1.19, "Cr": 1.46, "O": -1.64}, "charges_of_unlike_sites_e": {"O1": -1.61, "O2": -1.59, "O3": -1.74, "O4": -1.62}, "mean_basin_volumes_Å3": {"Mg": 4.5, "Ni": 8.6, "Cr": 9.2, "O": 13.3}}, "ground_state": {"method": "r²SCAN+U", "program": "our DFT code", "energy_above_hull_meV_per_atom": 111, "magnetic_order": "antiferromagnetic"}, "notes_on_the_results": {"notes": ["The remaining notes are on the crystal's structure and ground state.", "The lowest calculated mixture of competing phases rests on the fitted energy of Ni, with which that metal's compounds are usually off by 0.1 eV for each of its atoms, and seldom by over 0.3. Alloys and other metal-rich compounds of Ni are left out in r²SCAN+U, and one of them might lower the mixture.", "Against the structure on which the magnetic orders were first compared, the lowest one's relaxation strains the crystal by up to 3.4% and shifts atoms by up to 0.14 Å."]}, "run_times": {"this_property": ["Our DFT code, r²SCAN+U single point with Bader charges (32 atoms, 150 k-points, spin-polarised): 40 s on 16 vCPUs (AMD EPYC)."]}}